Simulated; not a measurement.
{"formula": "Ca6AuIn3", "space_group": "P2_1/m", "property": "orbital make-up of the electronic states", "method": {"name": "r²SCAN, with Löwdin's projections of the states", "program": "our DFT code", "known_error": "In our tests on 61 crystals, our DFT code and VASP agreed within 0.05 eV on a centre and 1 point on a share nine times in ten, but another choice of orbitals often changes a share by 10 to 60% of itself, and typically moves a centre by 0.1 eV, or by 0.3 for an early metal's d and 0.7 for a metal's p."}, "notes": ["Our DFT code projects the states on free atoms' orbitals, made orthogonal by Löwdin's method, and our own script averages over energy, so counts and shares are approximate.", "A shell's centre is the mean energy of the middle 80% of its filled states, over all its element's atoms, and its marks are the means around their 10% and 90% points. Its count includes its share of the bonds, so a formally empty shell has one too.", "Energies are from the Fermi level, and states are counted down to −12 eV, or −17 for In 5s and In 5p. A shell may have gaps between its marks, so its centre is a mean and needn't be a level. Weight in a distant band can pull a mark far out, and the centre too.", "Densities of states are of both spins, and are converged to about 5%, except beside narrow peaks and in dips. Those at the Fermi level are averaged over about 0.1 eV, so beside a steep edge they take in its tail.", "The rest of the states lies in shells that aren't named, such as most elements' outer s, or in no orbital, as between the atoms. Most metals' empty p shells aren't projected on, so their neighbours' counts and shares take in part of that weight.", "The empty d shell of Ca is projected on for the shares, and not for the counts.", "The d shell of Ca is wide enough to take in part of the neighbours' states, so its weight at the Fermi level can be too high.", "These states are calculated without spin–orbit coupling, which would split Au 5d and In 5p."], "values": {"filled_shells": {"Au 5d": {"electrons_per_atom": 9.8, "centre_eV": -4.67, "lower_mark_eV": -4.9, "upper_mark_eV": -4.3}, "In 5s": {"electrons_per_atom": 1.5, "centre_eV": -5.27, "lower_mark_eV": -6.9, "upper_mark_eV": -2.4}, "In 5p": {"electrons_per_atom": 3.2, "centre_eV": -1.43, "lower_mark_eV": -3.9, "upper_mark_eV": -0.4}}, "states_at_the_fermi_level_per_eV_per_atom": 0.35, "mean_states_per_eV_per_atom_in_ranges_from_the_fermi_level": {"−1.5 to 0 eV": 0.59, "−0.3 to 0 eV": 0.41, "0 to 0.3 eV": 0.37, "0 to 1.5 eV": 0.6}, "shares_at_the_fermi_level_percent": {"Ca 3d": 54, "In 5p": 20, "In 5s": 2, "Au 5d": 1, "the rest": 23}, "states_at_the_fermi_level_per_eV_per_atom_of_its_element": {"Ca 3d": 0.32, "Au 5d": 0.047, "In 5s": 0.02, "In 5p": 0.24}}, "structure": {"cell": {"a": 9.43, "b": 5.367, "c": 12.411, "beta": 111.77}, "sites": [["Ca", "2e", 0.0211, 0.25, 0.4198], ["Ca", "2e", 0.2653, 0.25, 0.0006], ["Ca", "2e", 0.3665, 0.25, 0.3596], ["Ca", "2e", 0.3797, 0.25, 0.649], ["Ca", "2e", 0.6523, 0.25, 0.1688], ["Ca", "2e", 0.8237, 0.25, 0.8429], ["Au", "2e", 0.5442, 0.25, 0.9056], ["In", "2e", 0.0762, 0.25, 0.7221], ["In", "2e", 0.7361, 0.25, 0.5265], ["In", "2e", 0.9794, 0.25, 0.1354]], "relaxed_in": "r²SCAN", "starting_structure": "a calculated one from the Alexandria database"}, "ground_state": {"method": "r²SCAN", "program": "our DFT code", "energy_above_hull_meV_per_atom": 38, "magnetic_order": "none"}, "notes_on_the_results": {"notes": ["Within 1.5 eV of the Fermi level the density of states, per eV and atom and averaged over about 0.1 eV, is highest (0.90) at the upper end of that range. Within 1.5 eV of the Fermi level it is lowest (0.33) at −0.05 eV."]}, "run_times": {"this_property": ["Our DFT code, r²SCAN single point with density of states, 2 runs (20 atoms, 84 k-points, 576-point k-mesh for the density of states): 2.6 to 3.3 min each on 16 vCPUs (Intel Xeon).", "Of these, the runs added for the analysis of the shells (methods run: r²SCAN) used 42 vCPU-minutes.", "Of these, the runs added for the analysis of the Fermi level (methods run: r²SCAN) used 53 vCPU-minutes.", "A calculation may also rest on runs that weren't added for it."]}}